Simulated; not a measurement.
{"formula": "Cs3CdGe2Br9", "space_group": "P-3m1", "property": "band gap", "method": {"name": "HSE06, without phonons or spin–orbit coupling, but for the values that name the coupling", "program": "dft", "known_error": "In our tests on 31 oxides and halides of Zn, Cd, Ga, In, Ge, Sn or Sb, HSE06's gap was nearly always narrower than the measured one, by 0.55 eV on average."}, "notes": ["HSE06's band edges were sought on its k-mesh, at points where the ground state's bands lie at or near their edges, and where its own levels pointed to a narrower gap. So a place that symmetry doesn't fix is usually taken from those bands, and is only rough.", "Coordinates of k are in the reciprocal axes of the conventional cell."], "structure": {"cell": {"a": 7.78, "c": 9.528}, "sites": [["Cs", "1a", 0, 0, 0], ["Cs", "2d", "1/3", "2/3", 0.3359], ["Cd", "1b", 0, 0, 0.5], ["Ge", "2d", "1/3", "2/3", 0.8352], ["Br", "3e", 0.5, 0, 0], ["Br", "6i", 0.1665, 0.8335, 0.6669]], "relaxed_in": "r²SCAN+rVV10", "starting_structure": "a calculated one from the Alexandria database"}, "values": {"band_gap_eV": 1.9, "gap_type": "indirect", "valence_top_at": "near k = (0.2, 0.08, 0.02)", "conduction_bottom_at": "Γ", "least_direct_gap_eV": 2.11, "least_direct_gap_at": "Γ", "band_gap_with_spin_orbit_eV": 1.87}, "ground_state": {"method": "r²SCAN+rVV10", "program": "dft", "energy_above_hull_meV_per_atom": 16, "band_gap_eV": 1.49, "magnetic_order": "none"}, "notes_on_the_results": {"notes": ["At their nearest, the two edges' k-points lie 0.23 Å⁻¹ apart.", "The gap with spin–orbit coupling is HSE06's, less the 0.03 eV that the coupling takes from the gap in r²SCAN on this structure."]}, "run_times": {"this_property": ["HSE06 single point with band energies (15 atoms, 36 k-points, bands at 4 k-points): 47 s on 16 vCPUs (Intel Xeon).", "r²SCAN single point, 2 runs (15 atoms): 15 s (18 k-points) and 22 s (100 k-points) on 4 vCPUs (Intel Xeon).", "r²SCAN single point with band energies (15 atoms, 18 k-points, bands at 45 k-points): 10 s on 16 vCPUs (Intel Xeon).", "r²SCAN single point with band energies, 2 runs (15 atoms, 18 k-points): 24 s (bands at 21 k-points) and 26 s (bands at 15 k-points) on 4 vCPUs (Intel Xeon).", "r²SCAN+SOC single point with band energies (15 atoms, 18 k-points, with a search for the band edges over many further k-points): 16 s on 16 vCPUs (Intel Xeon).", "Together these used 25 vCPU-minutes.", "Of these, the runs added for a study of the band edges with spin–orbit coupling (methods run: r²SCAN, r²SCAN+SOC) used 13 vCPU-minutes.", "A calculation may also rest on runs that weren't added for it."]}}